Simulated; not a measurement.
{"formula": "RbMgPdCl6", "space_group": "C2", "property": "band gap", "method": {"name": "HSE06, without phonons or spin–orbit coupling", "program": "dft", "known_error": "In our one test on a magnet of a 4d or 5d metal HSE06's gap was about 2 eV wider than the measured one, and in 44 magnetic insulators of 3d metals it missed by 0.7 eV on average."}, "notes": ["The least direct gap is taken within one spin.", "HSE06's band edges were sought on its k-mesh, at points where the ground state's bands lie at or near their edges, and where its own levels pointed to a narrower gap. So a place that symmetry doesn't fix is usually taken from those bands, and is only rough.", "Coordinates of k are in the reciprocal axes of the conventional cell.", "The remaining notes are on the crystal's structure and ground state.", "r²SCAN+rVV10 can choose the wrong magnetic order, or give one to a crystal that really has none."], "caution": "The crystal's structure or ground state is in some doubt; see the notes after the results.", "values": {"band_gap_eV": 1.83, "gap_type": "indirect", "valence_top_at": "zone-boundary point k = (0, 0, 0.5)", "conduction_bottom_at": "near k = (0, 0.67, 0.5)", "least_direct_gap_eV": 1.87, "least_direct_gap_at": "near k = (0.01, 0.57, 0.49)", "sizes_of_the_largest_moments_within_atomic_spheres_μB": {"Pd": 0.55, "Cl": 0.14}}, "structure": {"cell": {"a": 6.457, "b": 10.68, "c": 7.342, "beta": 92.25}, "sites": [["Rb", "2a", 0, 0, 0], ["Mg", "2b", 0, 0.6678, 0.5], ["Pd", "2b", 0, 0.3259, 0.5], ["Cl", "4c", 0.1386, 0.4854, 0.6846], ["Cl", "4c", 0.1756, 0.175, 0.6803], ["Cl", "4c", 0.1869, 0.8091, 0.7073]], "relaxed_in": "r²SCAN+rVV10", "starting_structure": "a calculated one from the Alexandria database"}, "ground_state": {"method": "r²SCAN+rVV10", "program": "dft", "energy_above_hull_meV_per_atom": 73, "band_gap_eV": 0.75, "magnetic_order": "ferromagnetic", "kind_of_order_is_decided_in_this_method": false}, "notes_on_the_results": {"notes": ["Both edges belong to the majority spin.", "The remaining notes are on the crystal's structure and ground state.", "The magnetic order is undecided, since the lowest states are too close to rank with confidence."]}, "run_times": {"this_property": ["HSE06 single point with band energies (9 atoms, 32 k-points, bands at 5 k-points, spin-polarised): 52 s on 16 vCPUs (Intel Xeon)."]}}